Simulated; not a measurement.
{"formula": "CaTiF6", "space_group": "Fm-3m", "property": "electric field gradients and quadrupole couplings", "method": {"name": "r²SCAN", "program": "dft", "known_error": "In our tests on 74 crystals, 83 quadrupole couplings of various elements lay typically 10% from the measured ones, and within 25% four times in five, though small ones can be far off."}, "notes": ["The gradients are for atoms at rest. Vzz is the tensor's principal value of largest size.", "The remaining notes are on the crystal's structure and ground state.", "A measured crystal that otherwise matches it is reported with a distortion to a lower symmetry, which the calculated one lacks.", "The gap of a halide in r²SCAN is typically 25 to 35% too narrow, by our tests."], "structure": {"cell": {"a": 8.241}, "sites": [["Ca", "4a", 0, 0, 0], ["Ti", "4b", 0.5, 0.5, 0.5], ["F", "24e", 0.2731, 0, 0]], "relaxed_in": "r²SCAN", "starting_structure": "a measured one from the Crystallography Open Database"}, "values": {"sites": {"Ca": {"Vzz_1e21_V_per_m2": 0.0}, "Ti": {"Vzz_1e21_V_per_m2": 0.0}, "F": {"Vzz_1e21_V_per_m2": 6.22, "asymmetry": 0.0, "Vzz_axis": "along ⟨100⟩ (towards a neighbouring Ti)"}}}, "ground_state": {"method": "r²SCAN", "program": "dft", "energy_above_hull_meV_per_atom": 0, "magnetic_order": "none"}, "notes_on_the_results": {"notes": ["By Löwdin's projections, F's p orbital along the axis of Vzz holds 1.80 electrons, and the two across it 1.89 each on average. These counts move charge from anions to cations, so they compare only between sites with like neighbours, and to about 0.03 electron. So small an imbalance says little about the gradient.", "The remaining notes are on the crystal's structure and ground state.", "The crystal's relaxation began in space group R-3m with 8 atoms in the primitive cell, and ended within 0.03 Å of the higher symmetry of space group Fm-3m."]}, "run_times": {"this_property": ["r²SCAN single point with electric field gradients (8 atoms, 7×7×7 k-mesh): 6 s on 4 vCPUs (Intel Xeon).", "r²SCAN single point (8 atoms, 7×7×7 k-mesh): 7 s on 4 vCPUs (AMD EPYC).", "Together these used 52 vCPU-seconds."]}}